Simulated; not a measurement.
{"fragment": "BH", "formula": "BH", "face": "Co(0001)", "about": "Part of a network of reactions for the thermal atomic layer deposition of Co on itself. The slab was cut from the crystal at rev-vdW-DF2's lattice (a = 2.478, c = 4.003 Å), and is 6.0 Å thick, with its lowest 50% of atoms held. It's a magnet in rev-vdW-DF2, with up to 1.7 μB on an atom, and the learned potentials that proposed its structures take no spin. In rev-vdW-DF2's tests of this slab with Cl, CO and an adatom, a finer k-mesh than the energies' moved an energy of adsorption by up to 0.02 eV (1.2%), a wider cell (where the site was the same) by 0.01 eV (0.7%), and more held layers by 0.02 eV (0.9%), where the percentages are of those energies' mean size. r²SCAN+rVV10 makes the clean slab a stronger magnet than rev-vdW-DF2 does (1.80 μB an atom against 1.67), and can stand apart on it: counted from CH₄ and H₂, it puts a C atom 0.67 eV higher, against at most 0.13 on the pure metals without spin.", "method": "Plane-wave PAW DFT. rev-vdW-DF2 made the structures and vibrations, from starts that learned potentials proposed, and r²SCAN+rVV10, optB88-vdW and RPBE are single points on those structures. optB88-vdW is close kin to rev-vdW-DF2, so their agreement shows little, and RPBE has no dispersion, so it binds large fragments too weakly. A star marks what is adsorbed. Each fragment is alone in its cell on a clean face, where a film that grows is crowded and rough. Energies are electronic, with no zero-point energy unless they say so. The slab is Co64, with its lowest 32 atoms held, in a cell of 0.85 nm² by 22.5 Å, with a dipole correction. Its k-mesh is 2×2 shifted for structures and 3×3 shifted for energies, which are extrapolated from a Gaussian smearing of 0.2 eV. Each energy had a search for lower electronic states. rev-vdW-DF2's also tested for a magnet, and the other methods have spin only where it found one. Free molecules and solids were relaxed in rev-vdW-DF2 too, in cells and meshes of their own, and each method has one cutoff for them and the slab. Atoms count as bonded within 1.22 times the sum of their covalent radii plus 0.1 Å, and hollows of different stacking aren't told apart. Wavenumbers are with the slab held still, so by the reduced mass the stretch of a bond to one of its atoms is too low, by up to about half where that atom is much the lighter.", "search": "The learned potential PET-MAD relaxed 32 starts, which were made by docking it at random sites. It then tried 16 changes to the lowest. Another learned potential relaxed 48 more starts. DFT relaxed 3 of the proposed structures.", "known_errors": ["Against 9 binding energies of H, O and small molecules on Ru, Rh and Ir, derived from measurements, the mean absolute error was 0.33 eV (29% of the mean size) in rev-vdW-DF2, 0.49 (43%) in r²SCAN+rVV10, 0.33 (29%) in optB88-vdW and 0.29 (25%) in RPBE. In rev-vdW-DF2, all of them were too strong. RPBE's error is mostly that of NH₃ and two alkanes, which it binds too weakly or not at all. In rev-vdW-DF2, 7 differences between them of over 0.2 eV (0.61 on average) were 25% off, and 100% had the right sign. So rev-vdW-DF2 missed our pass mark (0.2 eV and 25%, with differences under 50% off and 85% right in sign). Trends between faces are barely tested. No measured case had a halogen, a precursor or a large ligand, or was on Mo or a compound.", "A random 75 early fragments were searched again, about three times as hard and from another seed. In rev-vdW-DF2 that found a state over 0.1 eV lower (3% of a mean formation energy) in 6 of them, by at most 0.8 eV. The larger ones among them had had about 50 to 65 starts on PET-MAD, where later ones have 112."], "formation_energy_eV": {"reaction": "BH3(g) → BH* + H2(g)", "rev-vdW-DF2": -1.26, "r²SCAN+rVV10": -1.02, "optB88-vdW": -1.16, "RPBE": -0.86, "range": "0.40 eV, 37% of their mean size (0.24 eV without RPBE)", "signs": "agree"}, "in_rev-vdW-DF2": {"bonded": "B to 3 Co", "bonds_to_the_slab_Å": {"B1–Co(s)": [1.99, 1.99, 1.99]}, "own_bonds_Å": {"B1–H2": 1.2}, "bader_charge_e": -0.08, "bader_charges_e": {"B1": 0.48, "H2": -0.56}, "work_function_eV": {"clean": 5.21, "with_it": 5.28}, "d_band_centre_of_the_bonded_atoms_when_clean_eV": -1.39, "moment_of_the_cell_μB": {"clean": 106.89, "with_it": 105.5}, "largest_move_of_a_slab_atom_Å": 0.05, "wavenumbers_cm-1": "241 250 503 508 520 2527", "poses_and_their_eV_above_it_on_the_structures_mesh": [["B to 3 Co", 0.0], ["B to 3 Co", 0.05]], "structure_Å": "B1 0.00 0.00 1.37; H2 0.00 0.00 2.57; Co(s) -1.26 -0.74 0.03; Co(s) 1.27 -0.73 0.03; Co(s) 0.01 1.46 0.03"}, "run_times": ["a search for a fragment's poses with the learned potential PET-MAD (66 atoms): 152 s on 16 vCPUs (Intel Xeon).", "relaxations with a learned potential, and not DFT (66 atoms): 9 s on one shared H100.", "rev-vdW-DF2 relaxation of a slab, 4 runs (64 to 66 atoms): 82 to 353 s each on 16 vCPUs (AMD EPYC, Intel Xeon).", "rev-vdW-DF2 single point on a slab, with a search for lower electronic states, 3 runs (64 to 66 atoms): 129 to 294 s each on 16 vCPUs (AMD EPYC, Intel Xeon).", "r²SCAN+rVV10 single point on a slab, with a search for lower electronic states, 2 runs (64 to 66 atoms): 241 to 871 s each on 16 vCPUs (AMD EPYC, Intel Xeon).", "optB88-vdW single point on a slab, with a search for lower electronic states, 2 runs (64 to 66 atoms): 249 to 277 s each on 16 vCPUs (Intel Xeon).", "RPBE single point on a slab, with a search for lower electronic states, 2 runs (64 to 66 atoms): 124 to 193 s each on 16 vCPUs (AMD EPYC).", "rev-vdW-DF2 force constants of an adsorbate by finite differences in the DFT code (66 atoms): 202 s on 16 vCPUs (AMD EPYC)."]}